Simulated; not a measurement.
{"subject": "Diffusion of F along the (11-23)[1-100] symmetric tilt boundary of Ru (hcp)", "series": ["Solutes and the host's own atoms diffusing along the (11-23)[1-100] symmetric tilt boundary of Ru (hcp), in which the moving element changes", "Diffusion of F along grain boundaries of Ru (hcp), in which the boundary changes", "Diffusion of F along the (11-23)[1-100] symmetric tilt boundary of metals, in which the host changes"], "method": "Plane-wave PAW r²SCAN, at a cutoff of 570 eV, with no spin–orbit coupling, zero-point energy, tunnelling or entropy. The periodic cell has 156 sites and one defect, 9.2 Å from its images. Its size is fixed, as are the atoms at its second boundary, 13.0 Å away. The perfect crystal's cell has 96 sites, and meshes that are about as dense. A learned potential proposed the defect's forms and the hops between them, some of several atoms at once, within about 4.5 Å of the boundary. An optimiser of ours then relaxed on r²SCAN's forces the forms that might be lowest, and the forms and saddles of the lowest routes, aiming at 0.03 eV/Å, on 4 k-points and with a Gaussian smearing of 0.25 eV. Those runs had no spin. For some lesser hop it found only a path that stays under the route's top, and no saddle. Hops in which atoms pass from site to site in a ring round the cell were left out. Each relaxed hop was traced from end to end, in steps that move no atom by more than about 1 Å, so a short one may have no points but its ends and its top. No frequencies were calculated. Each energy is a single point on 25 k-points, with a search for lower electronic states, extrapolated from a smearing of 0.15 eV. There the program solves a few k-points and interpolates to the rest, and the search's trials take a coarser mesh. The other methods are such single points on r²SCAN's deciding structures, on 25 k-points, scaled to their own volume of Ru: PBEsol (510 eV, lengths × 0.9954) and RPBE (510 eV, lengths × 1.0116). Lengths, charges and moments are r²SCAN's. A route is a chain of hops that carries F on without end, at least partly along the named direction, and its migration barrier is its highest point over that defect's lowest form. A guest and its vacancy or extra atom travel together, within about half the cell's width, so routes on which they part are left out. Each activation energy counts from the lowest state in its own cell, so where the boundary binds the mover it can have a higher one than the crystal and still carry more. An activation energy adds the cost of forming that defect from the lowest state of F in the same cell, with the host's atoms taken from or given to the perfect crystal.", "known_errors": "In random cases without a gap, a second search, twice as hard and on another potential, changed the easiest direction's value by 0.03 eV on average (2% of the mean value), and by over 0.1 eV in 4 of 32, and the other direction's by 0.02 eV on average (1% of the mean value), and by over 0.1 eV in 3 of 32. In tests, mostly of metals' grain boundaries, a new search in a cell of about twice the area changed the easiest direction's value by 0.15 eV on average (8% of the mean value), and by over 0.1 eV in 7 of 12, and the other direction's by 0.13 eV on average (6% of the mean value), and by over 0.1 eV in 3 of 11. One ordered boundary or interface at 0 K isn't a real one, which is more disordered and has many routes.", "lab_check": "This sort missed its lab check, of activation energies in metals. Differences between guests in one metal were off by 0.41 eV, or 148% of their measured size. Differences between metals' self-diffusion were off by 0.50 eV, or 54% of their measured size. Most guests' measurements are of the triple product, which includes segregation, and were compared with the route's top over the guest in the perfect crystal. The median of three of our higher-energy boundaries stood for a polycrystal. Each was taken in its easiest direction, though a real polycrystal needs the harder ones too.", "clean_boundary": {"method": "r²SCAN", "crystal": "hcp", "disorientation_deg": 87.18, "energy_J_m2": 1.886, "excess_volume_A": 0.29, "work_of_separation_J_m2": 5.13, "roomiest_hole_radius_A": 2.09, "roomiest_hole_radius_in_the_bulk_A": 1.89, "repeat_in_coincidence_cells": 1, "found_by": "A search of 1,621 trials on interatomic potentials, ranked by the learned PET-MAD, varied the grains' slide, the boundary's number of atoms and its repeat, at the crystal's composition. r²SCAN relaxed the lowest candidates, and this is the lowest of those that ended soundly, or the simplest that ties with it."}, "in_the_perfect_crystal": [{"defect": "F on a site", "searched": {"PET-MAD": {"starts": 5, "forms": 1}, "r²SCAN": {"forms": 1}}, "forms": [{"form": "A", "F": {"neighbours_A": {"Ru": [2.14, 2.15, 2.15]}, "next_atom_beyond_those_A": 2.85, "Voronoi_volume_A3": 13.5, "from_the_nearest_Ru_site_A": 0.73, "Bader_charge_e": -0.68}, "over_the_lowest_form_eV": {"r²SCAN": 0.0}}], "lowest_form_over_the_lowest_state_of_F_here_eV": {"r²SCAN": 0.0, "PBEsol": 0.0, "RPBE": 0.0}}, {"defect": "F in place of Ru, with one Ru vacancy", "not_calculated": "The learned potential put this defect's forms, and any routes that it found, over 1 eV above another's."}, {"defect": "F as an interstitial", "searched": {"PET-MAD": {"starts": 23, "forms": 2, "paths": 28}, "r²SCAN": {"forms": 2, "paths": 4, "further_tops_looked_at": 2}}, "forms": [{"form": "A", "F": {"neighbours_A": {"Ru": [1.93, 1.98, 1.98, 1.98]}, "next_atom_beyond_those_A": 2.79, "Voronoi_volume_A3": 10.5, "Bader_charge_e": -0.7}, "over_the_lowest_form_eV": {"r²SCAN": 0.0}}, {"form": "B", "F": {"neighbours_A": {"Ru": [1.99, 1.99, 1.99, 2.31, 2.32, 2.32]}, "next_atom_beyond_those_A": 3.18, "Voronoi_volume_A3": 9.8, "Bader_charge_e": -0.73}, "over_the_lowest_form_eV": {"r²SCAN": 0.23}}], "lowest_form_over_the_lowest_state_of_F_here_eV": {"r²SCAN": 1.39, "PBEsol": 1.48, "RPBE": 1.5}, "main_hops": [{"hop": 1, "between_forms": ["B", "B"], "atoms_that_move_A": [["F", 2.13]], "F_at_the_top": {"neighbours_A": {"Ru": [1.89, 1.89, 1.89]}, "next_atom_beyond_those_A": 2.69, "Voronoi_volume_A3": 10.0, "Bader_charge_e": -0.7}, "top_over_its_two_ends_eV": {"r²SCAN": [0.32, 0.32]}, "top_over_the_lowest_form_eV": {"r²SCAN": 0.55}}], "lowest_route_in_any_direction": {"hops_in_a_repeat": 2, "repeat_A": 4.26, "highest_hop": 1, "migration_barrier_eV": {"r²SCAN": 0.55, "PBEsol": 0.45, "RPBE": 0.44}}}], "at_the_boundary": [{"defect": "F on a site", "searched": {"PET-MAD": {"starts": 25, "forms": 10}, "r²SCAN": {"forms": 1}}, "forms": [{"form": "A", "F": {"height_A": 0.47, "neighbours_A": {"Ru": [2.17, 2.25, 2.26, 2.38]}, "next_atom_beyond_those_A": 2.98, "Voronoi_volume_A3": 14.8, "from_the_nearest_Ru_site_A": 0.75, "Bader_charge_e": -0.71}, "over_the_lowest_form_eV": {"r²SCAN": 0.0}}], "lowest_form_over_the_lowest_state_of_F_here_eV": {"r²SCAN": 0.0, "PBEsol": 0.0, "RPBE": 0.0}}, {"defect": "F in place of Ru, with one Ru vacancy", "searched": {"PET-MAD": {"starts": 292, "forms": 283, "paths": 1017}, "r²SCAN": {"forms": 18, "paths": 15, "further_tops_looked_at": 32}}, "forms": [{"form": "A", "F": {"height_A": 0.0, "neighbours_A": {"Ru": [2.12, 2.12, 2.55, 2.55]}, "next_atom_beyond_those_A": 3.35, "Voronoi_volume_A3": 17.6, "from_the_nearest_Ru_site_A": 1.34, "Bader_charge_e": -0.71}, "emptiest_Ru_site_before_it_was_emptied": {"height_A": 0.58, "neighbours_A": {"Ru": [2.49, 2.52, 2.54, 2.63, 2.68, 2.68, 2.74, 2.74, 2.78, 2.94, 3.2, 3.23]}, "next_atom_beyond_those_A": 3.66, "Voronoi_volume_A3": 14.6}, "nearest_atom_to_that_site_now_A": 1.34, "F_to_that_A": 1.34, "over_the_lowest_form_eV": {"r²SCAN": 0.0}}, {"form": "B", "F": {"height_A": 1.39, "neighbours_A": {"Ru": [2.18, 2.25, 2.37]}, "next_atom_beyond_those_A": 2.97, "Voronoi_volume_A3": 17.5, "from_the_nearest_Ru_site_A": 1.18, "Bader_charge_e": -0.71}, "emptiest_Ru_site_before_it_was_emptied": {"height_A": 2.03, "neighbours_A": {"Ru": [2.52, 2.57, 2.64, 2.66, 2.68, 2.68, 2.7, 2.73, 2.75, 2.77, 2.8, 3.2]}, "next_atom_beyond_those_A": 3.7, "Voronoi_volume_A3": 14.2}, "nearest_atom_to_that_site_now_A": 1.37, "F_to_that_A": 1.37, "over_the_lowest_form_eV": {"r²SCAN": 1.3}}, {"form": "C", "F": {"height_A": 1.36, "neighbours_A": {"Ru": [2.08, 2.16]}, "next_atom_beyond_those_A": 2.55, "Voronoi_volume_A3": 16.7, "from_the_nearest_Ru_site_A": 1.18, "Bader_charge_e": -0.71}, "emptiest_Ru_site_before_it_was_emptied": {"height_A": 1.21, "neighbours_A": {"Ru": [2.43, 2.57, 2.57, 2.61, 2.62, 2.67, 2.68, 2.68, 2.73, 2.92, 3.23]}, "next_atom_beyond_those_A": 3.66, "Voronoi_volume_A3": 14.2}, "nearest_atom_to_that_site_now_A": 1.59, "F_to_that_A": 1.59, "over_the_lowest_form_eV": {"r²SCAN": 1.39}}, {"form": "D", "F": {"height_A": 0.66, "neighbours_A": {"Ru": [2.16, 2.21, 2.24, 2.4]}, "next_atom_beyond_those_A": 2.8, "Voronoi_volume_A3": 15.1, "from_the_nearest_Ru_site_A": 1.14, "Bader_charge_e": -0.72}, "emptiest_Ru_site_before_it_was_emptied": {"height_A": 1.21, "neighbours_A": {"Ru": [2.43, 2.57, 2.57, 2.61, 2.62, 2.67, 2.68, 2.68, 2.73, 2.92, 3.23]}, "next_atom_beyond_those_A": 3.66, "Voronoi_volume_A3": 14.2}, "nearest_atom_to_that_site_now_A": 2.26, "F_to_that_A": 2.65, "over_the_lowest_form_eV": {"r²SCAN": 1.52}}, {"form": "E", "F": {"height_A": 1.05, "neighbours_A": {"Ru": [2.14, 2.22, 2.31]}, "next_atom_beyond_those_A": 2.62, "Voronoi_volume_A3": 14.3, "from_the_nearest_Ru_site_A": 0.6, "Bader_charge_e": -0.72}, "emptiest_Ru_site_before_it_was_emptied": {"height_A": 0.58, "neighbours_A": {"Ru": [2.49, 2.52, 2.54, 2.63, 2.68, 2.68, 2.74, 2.74, 2.78, 2.94, 3.2, 3.23]}, "next_atom_beyond_those_A": 3.66, "Voronoi_volume_A3": 14.6}, "nearest_atom_to_that_site_now_A": 2.32, "F_to_that_A": 4.79, "over_the_lowest_form_eV": {"r²SCAN": 1.65}}], "lowest_form_over_the_lowest_state_of_F_here_eV": {"r²SCAN": 0.39, "PBEsol": 0.56, "RPBE": 0.33}, "main_hops": [{"hop": 1, "between_forms": ["one that isn't listed", "one that isn't listed"], "atoms_that_move_A": [["Ru", 2.35], ["F", 1.8]], "F_at_the_top": {"height_A": 0.17, "neighbours_A": {"Ru": [2.11, 2.18, 2.43]}, "next_atom_beyond_those_A": 2.71, "Voronoi_volume_A3": 16.0, "Bader_charge_e": -0.72, "moment_muB": 0.02}, "top_over_the_lowest_form_eV": {"r²SCAN": 2.15}}, {"hop": 2, "between_forms": ["B", "C"], "atoms_that_move_A": [["Ru", 2.74], ["F", 1.23]], "F_at_the_top": {"height_A": 1.18, "neighbours_A": {"Ru": [2.08, 2.08, 2.34, 2.58]}, "next_atom_beyond_those_A": 2.98, "Voronoi_volume_A3": 15.1, "Bader_charge_e": -0.71, "moment_muB": 0.01}, "top_over_its_two_ends_eV": {"r²SCAN": [1.0, 0.91]}, "top_over_the_lowest_form_eV": {"r²SCAN": 2.29}}, {"hop": 3, "between_forms": ["D", "E"], "atoms_that_move_A": [["F", 2.33], ["Ru", 2.28]], "F_at_the_top": {"height_A": 0.91, "neighbours_A": {"Ru": [2.15, 2.22, 2.25]}, "next_atom_beyond_those_A": 2.59, "Voronoi_volume_A3": 14.4, "Bader_charge_e": -0.72}, "top_over_its_two_ends_eV": {"r²SCAN": [0.89, 0.77]}, "top_over_the_lowest_form_eV": {"r²SCAN": 2.41}}], "lowest_route_along_[1-100]": {"hops_in_a_repeat": 20, "repeat_A": {"[1-100]": 4.68, "[11-2-2]": 0.0}, "highest_hop": 2, "migration_barrier_eV": {"r²SCAN": 2.29, "PBEsol": 2.31, "RPBE": 2.18}}, "lowest_route_along_[11-2-2]": {"hops_in_a_repeat": 11, "repeat_A": {"[1-100]": 2.34, "[11-2-2]": 5.88}, "highest_hop": 3, "migration_barrier_eV": {"r²SCAN": 2.41, "PBEsol": 2.35, "RPBE": 2.23}}}, {"defect": "F as an interstitial", "searched": {"PET-MAD": {"starts": 83, "forms": 25, "paths": 105}, "r²SCAN": {"forms": 5, "paths": 6, "further_tops_looked_at": 7}}, "forms": [{"form": "A", "F": {"height_A": 0.78, "neighbours_A": {"Ru": [2.1, 2.13, 2.2, 2.33, 2.53, 2.63]}, "next_atom_beyond_those_A": 2.99, "Voronoi_volume_A3": 12.1, "Bader_charge_e": -0.72}, "host_atoms_well_off_their_sites": 1, "over_the_lowest_form_eV": {"r²SCAN": 0.0}}, {"form": "B", "F": {"height_A": 0.02, "neighbours_A": {"Ru": [2.15, 2.16, 2.21, 2.24, 2.29]}, "next_atom_beyond_those_A": 2.82, "Voronoi_volume_A3": 11.4, "Bader_charge_e": -0.72}, "over_the_lowest_form_eV": {"r²SCAN": 0.05}}, {"form": "C", "F": {"height_A": 0.25, "neighbours_A": {"Ru": [2.09, 2.21, 2.23, 2.23]}, "next_atom_beyond_those_A": 2.73, "Voronoi_volume_A3": 13.0, "Bader_charge_e": -0.72}, "host_atoms_well_off_their_sites": 1, "over_the_lowest_form_eV": {"r²SCAN": 0.2}}, {"form": "D", "F": {"height_A": 0.0, "neighbours_A": {"Ru": [2.04, 2.04, 2.09, 2.09]}, "next_atom_beyond_those_A": 3.02, "Voronoi_volume_A3": 12.2, "Bader_charge_e": -0.7}, "over_the_lowest_form_eV": {"r²SCAN": 0.59}}, {"form": "E", "F": {"height_A": 1.04, "neighbours_A": {"Ru": [2.06, 2.09, 2.16, 2.26, 2.38, 2.52]}, "next_atom_beyond_those_A": 2.92, "Voronoi_volume_A3": 11.4, "Bader_charge_e": -0.73}, "host_atoms_well_off_their_sites": 1, "over_the_lowest_form_eV": {"r²SCAN": 0.98}}], "lowest_form_over_the_lowest_state_of_F_here_eV": {"r²SCAN": 0.35, "PBEsol": 0.24, "RPBE": 0.38}, "main_hops": [{"hop": 1, "between_forms": ["B", "C"], "atoms_that_move_A": [["F", 1.4], ["Ru", 0.98]], "F_at_the_top": {"height_A": 0.09, "neighbours_A": {"Ru": [2.17, 2.18, 2.28, 2.41, 2.43, 2.44]}, "next_atom_beyond_those_A": 2.82, "Voronoi_volume_A3": 12.2, "Bader_charge_e": -0.74}, "top_over_its_two_ends_eV": {"r²SCAN": [0.26, 0.11]}, "top_over_the_lowest_form_eV": {"r²SCAN": 0.31}}, {"hop": 2, "between_forms": ["B", "D"], "atoms_that_move_A": [["F", 2.36]], "F_at_the_top": {"height_A": 0.05, "neighbours_A": {"Ru": [2.03, 2.05, 2.11]}, "next_atom_beyond_those_A": 2.47, "Voronoi_volume_A3": 12.0, "Bader_charge_e": -0.72}, "top_over_its_two_ends_eV": {"r²SCAN": [0.66, 0.12]}, "top_over_the_lowest_form_eV": {"r²SCAN": 0.71}}, {"hop": 3, "between_forms": ["A", "C"], "atoms_that_move_A": [["F", 2.39], ["Ru", 0.91], ["Ru", 0.88]], "F_at_the_top": {"height_A": 0.23, "neighbours_A": {"Ru": [2.07, 2.11, 2.25, 2.37, 2.49]}, "next_atom_beyond_those_A": 2.85, "Voronoi_volume_A3": 12.9, "Bader_charge_e": -0.73}, "top_over_its_two_ends_eV": {"r²SCAN": [0.8, 0.59]}, "top_over_the_lowest_form_eV": {"r²SCAN": 0.8}}, {"hop": 4, "between_forms": ["E", "B"], "atoms_that_move_A": [["F", 1.93], ["Ru", 0.92]], "F_at_the_top": {"height_A": 0.79, "neighbours_A": {"Ru": [2.0, 2.06, 2.1]}, "next_atom_beyond_those_A": 2.35, "Voronoi_volume_A3": 11.5, "Bader_charge_e": -0.72}, "top_over_its_two_ends_eV": {"r²SCAN": [0.05, 0.98]}, "top_over_the_lowest_form_eV": {"r²SCAN": 1.03}}, {"hop": 5, "between_forms": ["A", "E"], "atoms_that_move_A": [["F", 2.94]], "F_at_the_top": {"height_A": 1.1, "neighbours_A": {"Ru": [2.1, 2.1, 2.12, 2.21, 2.33]}, "next_atom_beyond_those_A": 2.62, "Voronoi_volume_A3": 11.5, "Bader_charge_e": -0.73}, "top_over_its_two_ends_eV": {"r²SCAN": [1.07, 0.08]}, "top_over_the_lowest_form_eV": {"r²SCAN": 1.07}}], "lowest_route_along_[1-100]": {"hops_in_a_repeat": 3, "repeat_A": {"[1-100]": 4.68, "[11-2-2]": 0.0}, "highest_hop": 2, "migration_barrier_eV": {"r²SCAN": 0.71, "PBEsol": 0.74, "RPBE": 0.66}}, "lowest_route_along_[11-2-2]": {"hops_in_a_repeat": 4, "repeat_A": {"[1-100]": 2.34, "[11-2-2]": 5.88}, "highest_hop": 5, "migration_barrier_eV": {"r²SCAN": 1.07, "PBEsol": 1.09, "RPBE": 1.01}}}], "result": {"in the perfect crystal": {"carried_in_r²SCAN_by": "F as an interstitial", "activation_energy_eV": {"r²SCAN": 1.94, "PBEsol": 1.92, "RPBE": 1.95}}, "along [1-100]": {"carried_in_r²SCAN_by": "F as an interstitial", "activation_energy_eV": {"r²SCAN": 1.06, "PBEsol": 0.98, "RPBE": 1.04}}, "along [11-2-2]": {"carried_in_r²SCAN_by": "F as an interstitial", "activation_energy_eV": {"r²SCAN": 1.42, "PBEsol": 1.33, "RPBE": 1.39}}, "segregation_energy_eV_negative_if_bound": {"r²SCAN": -2.09, "PBEsol": -2.08, "RPBE": -1.96}, "easiest_top_over_the_lowest_state_in_the_perfect_crystal_eV": {"r²SCAN": -1.02, "PBEsol": -1.09, "RPBE": -0.91}, "easiest_direction_less_the_perfect_crystal_eV": {"r²SCAN": -0.87, "PBEsol": -0.94, "RPBE": -0.91}, "agreement": "The methods agree on the sign. In r²SCAN, PBEsol and RPBE the activation energy is lower along the boundary. They span 0.07 eV, or 7% of the largest.", "with_the_segregation_energy_counted": {"about": "That difference plus the segregation energy is the change in the activation energy of the flux of F, while it's dilute and in equilibrium with the perfect crystal. A strongly bound one soon fills its sites, and then gains less.", "easiest_direction_less_the_perfect_crystal_eV": {"r²SCAN": -2.96, "PBEsol": -3.02, "RPBE": -2.86}, "agreement": "The methods agree on the sign. In r²SCAN, PBEsol and RPBE that flux has a lower activation energy along the boundary. They span 0.16 eV, or 5% of the largest."}, "log10_rates": {"about": "The common logarithm of (kT/h) exp(−E/kT), per second, with that activation energy as E. The prefactor is assumed, and entropies and correlation are left out, so it may be off by a few powers of ten.", "at_100_C": {"easiest direction": {"r²SCAN": -1.4, "PBEsol": -0.3, "RPBE": -1.2, "spread": 1.1}, "perfect crystal": {"r²SCAN": -13.3, "PBEsol": -13.0, "RPBE": -13.4, "spread": 0.4}}, "at_400_C": {"easiest direction": {"r²SCAN": 5.2, "PBEsol": 5.8, "RPBE": 5.4, "spread": 0.6}, "perfect crystal": {"r²SCAN": -1.4, "PBEsol": -1.2, "RPBE": -1.5, "spread": 0.3}}}}, "structures": {"of": "F as an interstitial, at the boundary, relaxed in r²SCAN", "cell_A": [[7.0255, -5.8839, 0.0], [7.0255, 5.8839, 0.0], [0.0, 0.0, 26.038]], "boundary_at_z_A": 13.02, "symbols": "Ru Ru Ru Ru Ru Ru Ru Ru Ru Ru Ru Ru Ru Ru Ru Ru Ru Ru Ru Ru Ru Ru Ru Ru Ru Ru Ru Ru Ru Ru Ru Ru Ru Ru Ru Ru Ru Ru Ru Ru Ru Ru Ru Ru Ru Ru Ru Ru Ru Ru Ru Ru Ru Ru Ru Ru Ru Ru Ru Ru Ru Ru Ru Ru Ru Ru Ru Ru Ru Ru Ru Ru Ru Ru Ru Ru Ru Ru Ru Ru Ru Ru Ru Ru Ru Ru Ru Ru Ru Ru Ru Ru Ru Ru Ru Ru Ru Ru Ru Ru Ru Ru Ru Ru Ru Ru Ru Ru Ru Ru Ru Ru Ru Ru Ru Ru Ru Ru Ru Ru Ru Ru Ru Ru Ru Ru Ru Ru Ru Ru Ru Ru Ru Ru Ru Ru Ru Ru Ru Ru Ru Ru Ru Ru Ru Ru Ru Ru Ru Ru Ru Ru Ru Ru Ru Ru F", "lowest_form_A": [[2.34, 2.72, 0.0], [1.21, 0.24, 0.58], [-0.11, 3.74, 1.21], [3.74, 1.25, 1.69], [0.95, 1.25, 24.35], [0.11, 3.74, 24.83], [3.48, 0.24, 25.46], [7.02, 2.72, 0.0], [5.89, 0.24, 0.58], [4.57, 3.74, 1.21], [8.42, 1.25, 1.69], [5.63, 1.25, 24.35], [4.79, 3.74, 24.83], [8.16, 0.24, 25.46], [11.71, 2.72, 0.0], [10.58, 0.24, 0.58], [9.26, 3.74, 1.21], [13.1, 1.25, 1.69], [10.31, 1.25, 24.35], [9.48, 3.74, 24.83], [12.84, 0.24, 25.46], [2.17, 4.59, 2.02], [1.38, 2.12, 2.55], [-0.17, 5.55, 3.07], [-0.96, 3.1, 3.58], [-0.16, 0.6, 4.07], [1.38, 4.0, 4.53], [2.16, 1.54, 5.02], [-0.95, 4.95, 5.51], [-0.17, 2.47, 6.0], [3.72, -0.01, 6.49], [2.17, 3.4, 6.97], [1.39, 0.91, 7.46], [-0.18, 4.33, 7.96], [3.73, 1.87, 8.44], [2.17, 5.27, 8.93], [1.39, 2.79, 9.39], [2.19, 0.32, 9.88], [-0.96, 3.74, 10.43], [-0.14, 1.24, 10.84], [1.36, 4.62, 11.36], [2.25, 2.16, 11.78], [-1.13, 5.58, 12.37], [-0.04, 3.04, 13.04], [1.09, 5.62, 13.64], [2.42, 2.11, 14.23], [-1.34, 4.68, 14.71], [0.14, 1.33, 15.16], [0.97, 3.75, 15.61], [2.49, 0.36, 16.15], [3.32, 2.79, 16.62], [2.51, 5.29, 17.12], [0.95, 1.89, 17.63], [0.18, 4.35, 18.08], [3.29, 0.94, 18.58], [2.52, 3.42, 19.06], [0.95, 0.01, 19.55], [0.16, 2.48, 20.04], [0.95, 4.96, 20.53], [2.52, 1.55, 21.02], [-1.39, 4.02, 21.52], [0.16, 0.61, 21.97], [0.96, 3.1, 22.46], [0.18, 5.56, 22.97], [3.31, 2.13, 23.49], [2.51, 4.59, 24.02], [6.86, 4.59, 2.02], [6.06, 2.12, 2.55], [4.51, 5.55, 3.07], [3.72, 3.1, 3.59], [4.52, 0.6, 4.06], [6.07, 4.0, 4.52], [6.85, 1.53, 5.02], [3.73, 4.95, 5.51], [4.52, 2.47, 6.0], [8.41, -0.01, 6.49], [6.86, 3.39, 6.97], [6.08, 0.91, 7.47], [4.51, 4.33, 7.96], [8.41, 1.86, 8.45], [6.86, 5.25, 8.92], [6.07, 2.76, 9.39], [6.86, 0.31, 9.91], [3.72, 3.75, 10.42], [4.51, 1.27, 10.91], [6.09, 4.62, 11.28], [6.88, 2.12, 11.83], [3.65, 5.61, 12.48], [4.47, 3.06, 12.85], [6.05, 6.41, 13.08], [7.17, 2.09, 14.26], [3.24, 4.6, 14.71], [4.84, 1.27, 15.05], [5.58, 3.71, 15.73], [7.21, 0.33, 16.14], [8.0, 2.8, 16.63], [7.18, 5.3, 17.1], [5.63, 1.89, 17.57], [4.85, 4.35, 18.1], [7.98, 0.93, 18.57], [7.2, 3.41, 19.06], [5.64, -0.0, 19.55], [4.85, 2.48, 20.04], [5.64, 4.96, 20.53], [7.2, 1.55, 21.02], [3.3, 4.02, 21.51], [4.85, 0.62, 21.97], [5.65, 3.1, 22.45], [4.86, 5.55, 22.97], [7.99, 2.13, 23.49], [7.19, 4.59, 24.02], [11.54, 4.59, 2.02], [10.74, 2.12, 2.55], [9.19, 5.55, 3.07], [8.4, 3.09, 3.58], [9.2, 0.6, 4.07], [10.75, 4.0, 4.53], [11.53, 1.54, 5.02], [8.42, 4.95, 5.51], [9.2, 2.47, 6.0], [13.09, -0.01, 6.49], [11.53, 3.4, 6.97], [10.76, 0.91, 7.47], [9.19, 4.32, 7.96], [13.09, 1.85, 8.43], [11.55, 5.26, 8.92], [10.74, 2.78, 9.41], [11.53, 0.33, 9.9], [8.41, 3.7, 10.45], [9.2, 1.24, 10.98], [10.74, 4.64, 11.31], [11.57, 2.16, 11.8], [8.38, 5.58, 12.26], [9.37, 3.1, 12.99], [10.45, 5.57, 13.7], [11.76, 2.29, 14.3], [8.08, 4.7, 14.69], [9.52, 1.28, 15.06], [10.27, 3.81, 15.63], [11.87, 0.35, 16.1], [12.67, 2.81, 16.67], [11.87, 5.3, 17.12], [10.32, 1.88, 17.57], [9.54, 4.35, 18.09], [12.65, 0.94, 18.56], [11.87, 3.41, 19.07], [10.32, 0.01, 19.55], [9.53, 2.49, 20.04], [10.32, 4.97, 20.53], [11.89, 1.54, 21.02], [7.98, 4.01, 21.51], [9.53, 0.61, 21.97], [10.33, 3.1, 22.46], [9.54, 5.56, 22.97], [12.68, 2.13, 23.49], [11.88, 4.59, 24.02], [13.11, -1.44, 13.8]], "top_of_the_easiest_route_A": [[2.34, 2.72, 0.0], [1.21, 0.24, 0.58], [-0.11, 3.74, 1.21], [3.74, 1.25, 1.69], [0.95, 1.25, 24.35], [0.11, 3.74, 24.83], [3.48, 0.24, 25.46], [7.02, 2.72, 0.0], [5.89, 0.24, 0.58], [4.57, 3.74, 1.21], [8.42, 1.25, 1.69], [5.63, 1.25, 24.35], [4.79, 3.74, 24.83], [8.16, 0.24, 25.46], [11.71, 2.72, 0.0], [10.58, 0.24, 0.58], [9.26, 3.74, 1.21], [13.1, 1.25, 1.69], [10.31, 1.25, 24.35], [9.48, 3.74, 24.83], [12.84, 0.24, 25.46], [2.17, 4.59, 2.02], [1.37, 2.12, 2.55], [-0.19, 5.55, 3.07], [-0.98, 3.09, 3.58], [-0.18, 0.6, 4.07], [1.37, 4.0, 4.52], [2.14, 1.53, 5.02], [-0.98, 4.94, 5.51], [-0.19, 2.46, 6.0], [3.7, -0.02, 6.49], [2.14, 3.39, 6.97], [1.36, 0.9, 7.46], [-0.22, 4.32, 7.96], [3.69, 1.85, 8.44], [2.14, 5.25, 8.91], [1.32, 2.77, 9.37], [2.12, 0.3, 9.92], [-1.02, 3.71, 10.44], [-0.22, 1.24, 10.95], [1.3, 4.65, 11.32], [2.06, 2.22, 11.71], [-1.11, 5.56, 12.34], [-0.0, 3.12, 13.01], [1.1, 5.64, 13.65], [2.56, 2.36, 14.3], [-1.21, 4.71, 14.75], [0.21, 1.34, 15.06], [1.02, 3.79, 15.62], [2.57, 0.34, 16.07], [3.35, 2.82, 16.66], [2.55, 5.31, 17.13], [1.0, 1.89, 17.58], [0.22, 4.36, 18.09], [3.32, 0.94, 18.56], [2.54, 3.42, 19.06], [0.98, 0.02, 19.55], [0.2, 2.5, 20.04], [0.98, 4.97, 20.53], [2.54, 1.56, 21.02], [-1.36, 4.02, 21.52], [0.18, 0.62, 21.97], [0.98, 3.11, 22.46], [0.19, 5.56, 22.97], [3.31, 2.13, 23.49], [2.52, 4.6, 24.02], [6.85, 4.59, 2.02], [6.05, 2.12, 2.55], [4.5, 5.55, 3.07], [3.71, 3.09, 3.58], [4.5, 0.6, 4.07], [6.05, 4.0, 4.52], [6.83, 1.53, 5.01], [3.71, 4.94, 5.51], [4.49, 2.46, 6.0], [8.38, -0.02, 6.48], [6.82, 3.38, 6.98], [6.04, 0.91, 7.45], [4.47, 4.32, 7.96], [8.38, 1.84, 8.43], [6.82, 5.25, 8.91], [6.02, 2.76, 9.4], [6.81, 0.3, 9.89], [3.68, 3.72, 10.45], [4.5, 1.27, 10.87], [6.04, 4.61, 11.31], [6.87, 2.1, 11.78], [3.54, 5.58, 12.37], [4.85, 3.22, 13.16], [5.8, 5.72, 13.6], [7.13, 2.16, 14.25], [3.36, 4.73, 14.72], [4.87, 1.3, 15.15], [5.68, 3.77, 15.63], [7.26, 0.37, 16.16], [8.04, 2.83, 16.64], [7.23, 5.31, 17.1], [5.66, 1.89, 17.58], [4.9, 4.37, 18.09], [8.01, 0.95, 18.59], [7.22, 3.43, 19.06], [5.67, 0.01, 19.55], [4.88, 2.49, 20.03], [5.66, 4.97, 20.53], [7.22, 1.56, 21.02], [3.32, 4.02, 21.52], [4.86, 0.62, 21.97], [5.66, 3.11, 22.45], [4.87, 5.56, 22.97], [8.0, 2.13, 23.49], [7.2, 4.6, 24.02], [11.54, 4.59, 2.02], [10.74, 2.12, 2.55], [9.18, 5.55, 3.07], [8.39, 3.09, 3.58], [9.19, 0.59, 4.07], [10.73, 4.0, 4.52], [11.51, 1.53, 5.02], [8.39, 4.94, 5.51], [9.18, 2.46, 6.0], [13.06, -0.02, 6.49], [11.51, 3.38, 6.98], [10.72, 0.9, 7.46], [9.16, 4.32, 7.95], [13.06, 1.84, 8.45], [11.5, 5.26, 8.92], [10.71, 2.76, 9.39], [11.5, 0.28, 9.9], [8.36, 3.71, 10.41], [9.17, 1.24, 10.92], [10.69, 4.54, 11.27], [11.55, 2.09, 11.82], [8.18, 5.44, 12.33], [9.24, 2.95, 12.94], [10.68, 4.97, 13.7], [11.83, 2.26, 14.24], [8.02, 4.66, 14.68], [9.56, 1.29, 15.1], [10.31, 3.71, 15.75], [11.94, 0.38, 16.11], [12.73, 2.82, 16.65], [11.91, 5.3, 17.13], [10.36, 1.88, 17.61], [9.57, 4.37, 18.11], [12.7, 0.95, 18.57], [11.91, 3.42, 19.07], [10.36, 0.01, 19.56], [9.56, 2.5, 20.05], [10.34, 4.97, 20.53], [11.91, 1.56, 21.02], [8.0, 4.02, 21.51], [9.55, 0.62, 21.98], [10.35, 3.11, 22.46], [9.56, 5.56, 22.97], [12.68, 2.13, 23.49], [11.88, 4.6, 24.02], [-3.9, 6.79, 12.97]]}, "run_times": ["search for forms and paths on the learned potential PET-MAD, 26 runs (95 to 157 atoms): 2 to 2,735 s each on 8 vCPUs (AMD EPYC, Intel Xeon).", "search for forms and paths on the learned potential PET-MAD, 2 runs (155 to 157 atoms): 1,956 to 8,543 s each on 16 vCPUs (AMD EPYC).", "force constants on the learned potential PET-MAD, from which DFT's optimiser starts, 20 runs (155 to 157 atoms): 39 to 212 s each on 8 vCPUs (AMD EPYC, Intel Xeon).", "r²SCAN relaxations of forms, paths and saddles in the DFT code, 29 runs (155 to 157 atoms): 21 to 198 s each on one H100.", "r²SCAN single point, with a search for lower electronic states, in the DFT code, 25 runs (96 to 157 atoms): 33 to 107 s each on one H100.", "PBEsol stresses of the perfect crystal, for its lattice, in the DFT code (2 atoms): 13 s on 16 vCPUs (AMD EPYC).", "PBEsol single point, with a search for lower electronic states, in the DFT code, 10 runs (155 to 157 atoms): 31 to 54 s each on one H100.", "RPBE stresses of the perfect crystal, for its lattice, in the DFT code (2 atoms): 13 s on 16 vCPUs (AMD EPYC).", "RPBE single point, with a search for lower electronic states, in the DFT code, 10 runs (155 to 157 atoms): 32 to 38 s each on one H100.", "r²SCAN relaxations of forms, paths and saddles in the DFT code, 8 runs (96 to 97 atoms): 221 to 1,678 s each on 8 vCPUs (AMD EPYC 9755, Intel Xeon).", "PBEsol single point, with a search for lower electronic states, in the DFT code, 4 runs (96 to 97 atoms): 311 to 858 s each on 8 vCPUs (AMD EPYC, AMD EPYC 9755).", "RPBE single point, with a search for lower electronic states, in the DFT code, 4 runs (96 to 97 atoms): 413 to 688 s each on 8 vCPUs (AMD EPYC, AMD EPYC 9755)."]}